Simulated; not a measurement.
{"formula": "C8H3Br2NO2", "space_group": "P-1", "property": "Bader charges", "method": {"name": "r²SCAN+rVV10, with Bader's analysis of the density", "program": "our DFT code", "known_error": "In our tests on over 100 crystals, our DFT code's and VASP's mean charges of an element differed by 0.01 e in the median, and by about 0.3 e at most, in perchlorates, where our DFT code's match a calculation with all the electrons."}, "notes": ["Sites are numbered by element in the order of the structure's list, and are given only where an element's atoms differ by 0.05 e or more.", "A Bader charge is not an oxidation state: in a salt it's usually smaller, and in an alloy it also counts how the atoms share the space.", "Our own script averages the atoms' charges, and gives any maximum of the density on a bond between two like atoms of a non-metal or metalloid to those atoms.", "The remaining notes are on the crystal's structure and ground state.", "In a crystal of molecules, the gap in r²SCAN+rVV10 was typically 35 to 45% narrower than by G₀W₀ in our tests."], "values": {"mean_charges_e": {"C": 0.37, "H": 0.27, "O": -1.21, "N": -1.33, "Br": -0.01}, "charges_of_unlike_sites_e": {"C1": -0.06, "C2": -0.05, "C3": -0.06, "C4": 0.05, "C5": -0.02, "C6": 1.51, "C7": 0.04, "C8": -0.06, "C9": 0.05, "C10": -0.04, "C11": 0.0, "C12": 0.06, "C13": -0.03, "C14": 1.51, "C15": 1.51, "C16": 1.52, "H1": 0.12, "H2": 0.14, "H3": 0.17, "H4": 0.54, "H5": 0.53, "H6": 0.12, "Br1": 0.01, "Br2": 0.01, "Br3": -0.03, "Br4": -0.04}, "mean_basin_volumes_Å3": {"C": 9.3, "H": 4.8, "O": 18.9, "N": 13.6, "Br": 34.4}}, "structure": {"cell": {"a": 6.72, "b": 10.764, "c": 12.133, "alpha": 102.98, "beta": 90.87, "gamma": 96.87}, "sites": [["C", "2i", 0.0106, 0.4775, 0.3077], ["C", "2i", 0.0224, 0.881, 0.8695], ["C", "2i", 0.0394, 0.462, 0.778], ["C", "2i", 0.0642, 0.9618, 0.795], ["C", "2i", 0.0878, 0.0332, 0.2809], ["C", "2i", 0.0925, 0.9584, 0.369], ["C", "2i", 0.0931, 0.6347, 0.1933], ["C", "2i", 0.1667, 0.1909, 0.1342], ["C", "2i", 0.1968, 0.5113, 0.3663], ["C", "2i", 0.2746, 0.6689, 0.2536], ["C", "2i", 0.2759, 0.1047, 0.2841], ["C", "2i", 0.3192, 0.1849, 0.2116], ["C", "2i", 0.3248, 0.6083, 0.3383], ["C", "2i", 0.4033, 0.0741, 0.3725], ["C", "2i", 0.4438, 0.769, 0.2466], ["C", "2i", 0.4741, 0.3309, 0.6118], ["H", "2i", 0.0547, 0.6808, 0.1265], ["H", "2i", 0.211, 0.0172, 0.798], ["H", "2i", 0.2382, 0.4632, 0.431], ["H", "2i", 0.2784, 0.1813, 0.6555], ["H", "2i", 0.3272, 0.9495, 0.485], ["H", "2i", 0.4647, 0.2409, 0.2132], ["O", "2i", 0.038, 0.1162, 0.6038], ["O", "2i", 0.3761, 0.3539, 0.5359], ["O", "2i", 0.421, 0.887, 0.5992], ["O", "2i", 0.4614, 0.8429, 0.1837], ["N", "2i", 0.2837, 0.9872, 0.419], ["N", "2i", 0.4165, 0.2357, 0.67], ["Br", "2i", 0.1676, 0.6517, 0.6513], ["Br", "2i", 0.2267, 0.8711, 0.9739], ["Br", "2i", 0.2277, 0.299, 0.0335], ["Br", "2i", 0.2884, 0.5135, 0.8602]], "relaxed_in": "r²SCAN+rVV10", "starting_structure": "a measured one from the Crystallography Open Database"}, "ground_state": {"method": "r²SCAN+rVV10", "program": "our DFT code", "energy_above_hull_meV_per_atom": 243, "magnetic_order": "none"}, "notes_on_the_results": {"notes": ["The remaining notes are on the crystal's structure and ground state.", "Its volume ends 6% smaller than in the measured structure from which it began. The calculation leaves out thermal and zero-point expansion."]}, "run_times": {"this_property": ["Our DFT code, r²SCAN+rVV10 single point with Bader charges (64 atoms, 60 k-points): 64 s on 16 vCPUs (Intel Xeon)."]}}